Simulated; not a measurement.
{"material": "TiN(001) on WB(110) (α-MoB structure)", "family": "metal films on borides", "design": {"metal": "TiN(001)", "substrate": "WB(110)"}, "interface": "TiN(001) on WB(110) (α-MoB structure)", "metal_structure": "rock salt", "model": "A clean film on a clean face, at 0 K. It is strained to a common cell with at least six of its atoms to a layer, and never to a smaller one or a multiple of that, even where the two lattices match, so it usually meets the face at many different sites. The work of adhesion is the work to part them, or twice the metal's surface energy if that is less. The contact angle follows from it by the Young–Dupré equation.", "method": "r²SCAN+rVV10 with PAW at 450 eV, in the DFT code. The learned potential PET-MAD searched for the face's reconstruction and the film's placing, and DFT relaxed the lowest that it found, with the ceramic's lower half held and the film's outer layers rigid. There is no dipole correction. Each material's crystal and surface energy, and an insulator's band edges, were calculated once beforehand, and aren't among this design's timed runs.", "check_against_measurements": {"summary": "The work of adhesion was compared with published wetting, mostly read at second hand (Samsonov 1973, Passerone 2006 and 2007, and others). Nearly all is of liquid drops, whose works were divided by 0.78, the median ratio of the liquids' measured tensions to the calculated surface energies. On 18 pairs, changes were 1.21 J/m² off, against 1.36 for predicting none. All 18 were calculated to wet fully, though 13 were measured at over 90°, perhaps on oxidised faces. Each value is then twice the metal's surface energy, whatever the substrate. With one disputed pair, Cu on TiB₂, the method is no better than predicting no change. The height is unchecked. Those pairs are all on TiB₂, ZrB₂ and HfB₂, so the other borides are unchecked, as are films of Sb, Bi and compounds.", "properties": {"work of adhesion": {"bar": "missed, with an error in a change of 1.21 J/m² where at most 0.45 was allowed, and 55% of signs right where 80% were needed", "least_change_taken_as_resolved": "1.3 J/m²"}}}, "warnings": ["The film is perfectly ordered, and none of its elements is let gather at a face. Its contact angle is only formal."], "work_of_adhesion_J_per_m2": 2.16, "work_to_part_J_per_m2": 2.16, "work_to_part_before_sides_relax_J_per_m2": 4.13, "work_to_part_by_PET_MAD_J_per_m2": 1.4, "contact_angle_degrees": 78, "metal_surface_energy_J_per_m2": 1.78, "ceramic_surface_energy_mean_of_both_faces_J_per_m2": 2.87, "first_layer_above_highest_ceramic_atom_angstrom": 2.03, "first_layer_to_nearest_ceramic_atom": {"N–W": {"least_angstrom": 2.14, "mean_angstrom": 2.75}, "N–B": {"least_angstrom": 2.76, "mean_angstrom": 2.83}, "Ti–W": {"least_angstrom": 2.71, "mean_angstrom": 2.89}, "Ti–B": {"least_angstrom": 2.3, "mean_angstrom": 2.53}}, "in_the_top_angstrom_of_a_cell_of_the_bare_face": "4 B and 2 W", "area_angstrom2": 74.5, "film_principal_strains": [0.0455, -0.0019], "angle_as_laid_between_film_shortest_in_plane_bond_and_face_shortest_repeat_degrees": 0.0, "k_mesh": [6, 2, 1], "crystals": ["WB is indexed in I41/amd, with a = 3.124 Å, c = 16.869 Å, as DFT relaxed it. It started from the Crystallography Open Database's entry 9008954, which PET-MAD relaxed first."], "structure_relaxed_by_PET_MAD": {"cell_angstrom": [[-1.119, 4.273, 0.0], [-16.319, -4.273, 0.0], [0.0, 0.0, 27.144]], "elements": ["W", "W", "W", "W", "B", "B", "B", "B", "W", "W", "W", "W", "B", "B", "B", "B", "W", "W", "W", "W", "B", "B", "B", "B", "W", "W", "W", "W", "B", "B", "B", "B", "W", "W", "W", "W", "B", "B", "B", "B", "W", "W", "W", "W", "B", "B", "B", "B", "W", "W", "W", "W", "B", "B", "B", "B", "W", "W", "W", "W", "B", "B", "B", "B", "Ti", "Ti", "Ti", "Ti", "Ti", "Ti", "Ti", "Ti", "N", "N", "N", "N", "N", "N", "N", "N", "Ti", "Ti", "Ti", "Ti", "Ti", "Ti", "Ti", "Ti", "N", "N", "N", "N", "N", "N", "N", "N", "Ti", "Ti", "Ti", "Ti", "Ti", "Ti", "Ti", "Ti", "N", "N", "N", "N", "N", "N", "N", "N", "Ti", "Ti", "Ti", "Ti", "Ti", "Ti", "Ti", "Ti", "N", "N", "N", "N", "N", "N", "N", "N"], "positions_angstrom": [[-8.173, 1.287, 5.686], [-15.772, -2.986, 5.686], [-1.662, 2.989, 5.686], [-9.262, -1.284, 5.686], [-1.749, 0.703, 5.5], [-10.468, 0.703, 5.5], [-6.967, -0.702, 5.501], [-15.686, -0.702, 5.501], [-5.532, 0.845, 6.635], [-13.131, -3.428, 6.635], [-4.306, 3.43, 6.636], [-11.905, -0.843, 6.636], [-3.267, 1.396, 6.113], [-11.986, 1.396, 6.113], [-5.445, -1.394, 6.105], [-14.164, -1.394, 6.105], [-7.615, -0.868, 7.755], [-16.333, -0.868, 7.755], [-1.105, 0.868, 7.755], [-9.824, 0.868, 7.755], [-2.363, 2.806, 7.761], [-9.963, -1.468, 7.761], [-7.475, 1.467, 7.761], [-15.075, -2.806, 7.761], [-4.945, -1.295, 8.805], [-13.664, -1.295, 8.805], [-3.774, 1.295, 8.805], [-11.374, -2.978, 8.805], [-2.549, -0.668, 8.805], [-11.268, -0.668, 8.805], [-6.17, 0.668, 8.805], [-13.769, -3.606, 8.805], [-8.136, 1.306, 9.937], [-15.735, -3.004, 9.978], [-1.704, 3.007, 9.979], [-9.303, -1.307, 9.939], [-1.816, 0.699, 9.99], [-10.532, 0.646, 9.947], [-6.907, -0.646, 9.946], [-15.623, -0.697, 9.989], [-5.512, 0.939, 10.987], [-13.059, -3.499, 11.017], [-4.379, 3.501, 11.018], [-11.927, -0.94, 10.988], [-3.113, 1.554, 11.039], [-11.807, 1.403, 11.007], [-6.753, 2.87, 11.007], [-14.328, -1.552, 11.04], [-7.586, -0.778, 12.071], [-16.31, -0.895, 12.175], [-1.133, 0.899, 12.175], [-9.854, 0.778, 12.074], [-2.333, 2.909, 12.348], [-9.853, -1.549, 12.272], [-7.582, 1.553, 12.264], [-15.105, -2.904, 12.345], [-6.228, 3.268, 13.252], [-13.554, -1.545, 13.204], [-3.885, 1.55, 13.208], [-11.211, -3.267, 13.254], [-3.791, 3.807, 13.136], [-11.203, -0.961, 13.133], [-6.241, 0.958, 13.134], [-13.652, -3.802, 13.137], [-18.13, -1.364, 14.849], [-16.746, 1.357, 14.835], [-22.234, -2.725, 15.387], [-20.612, -0.002, 15.37], [-26.305, -3.386, 15.314], [-24.898, -0.889, 15.319], [-30.589, -4.28, 15.371], [-28.966, -1.548, 15.385], [-16.224, -0.73, 15.367], [-31.088, -2.061, 15.309], [-20.112, -2.219, 15.312], [-18.654, 0.727, 15.366], [-24.317, -3.031, 15.427], [-22.712, -0.613, 15.345], [-28.487, -3.664, 15.346], [-26.884, -1.24, 15.427], [-18.677, 0.793, 17.388], [-16.202, -0.793, 17.39], [-22.768, -0.407, 17.415], [-20.135, -1.998, 17.398], [-26.903, -1.294, 17.453], [-24.299, -2.981, 17.452], [-31.064, -2.276, 17.397], [-28.431, -3.868, 17.415], [-18.164, -1.384, 17.403], [-16.712, 1.382, 17.408], [-22.213, -2.537, 17.444], [-20.718, 0.143, 17.43], [-26.362, -3.426, 17.413], [-24.835, -0.851, 17.412], [-30.476, -4.422, 17.432], [-28.983, -1.741, 17.444], [-18.178, -1.337, 19.532], [-16.698, 1.334, 19.532], [-22.258, -2.405, 19.532], [-20.777, 0.266, 19.532], [-26.337, -3.474, 19.532], [-24.857, -0.803, 19.532], [-30.417, -4.542, 19.532], [-28.937, -1.871, 19.532], [-16.138, -0.803, 19.532], [-30.976, -2.405, 19.532], [-20.218, -1.871, 19.532], [-18.738, 0.8, 19.532], [-24.298, -2.94, 19.532], [-22.817, -0.269, 19.532], [-28.377, -4.008, 19.532], [-26.897, -1.337, 19.532], [-18.738, 0.8, 21.644], [-16.138, -0.803, 21.644], [-22.817, -0.269, 21.644], [-20.218, -1.871, 21.644], [-26.897, -1.337, 21.644], [-24.298, -2.94, 21.644], [-30.976, -2.405, 21.644], [-28.377, -4.008, 21.644], [-18.178, -1.337, 21.644], [-16.698, 1.334, 21.644], [-22.258, -2.405, 21.644], [-20.777, 0.266, 21.644], [-26.337, -3.474, 21.644], [-24.857, -0.803, 21.644], [-30.417, -4.542, 21.644], [-28.937, -1.871, 21.644]]}, "structure_relaxed_by_DFT": {"cell_angstrom": [[-1.119, 4.273, 0.0], [-16.319, -4.273, 0.0], [0.0, 0.0, 27.144]], "elements": ["W", "W", "W", "W", "B", "B", "B", "B", "W", "W", "W", "W", "B", "B", "B", "B", "W", "W", "W", "W", "B", "B", "B", "B", "W", "W", "W", "W", "B", "B", "B", "B", "W", "W", "W", "W", "B", "B", "B", "B", "W", "W", "W", "W", "B", "B", "B", "B", "W", "W", "W", "W", "B", "B", "B", "B", "W", "W", "W", "W", "B", "B", "B", "B", "Ti", "Ti", "Ti", "Ti", "Ti", "Ti", "Ti", "Ti", "N", "N", "N", "N", "N", "N", "N", "N", "Ti", "Ti", "Ti", "Ti", "Ti", "Ti", "Ti", "Ti", "N", "N", "N", "N", "N", "N", "N", "N", "Ti", "Ti", "Ti", "Ti", "Ti", "Ti", "Ti", "Ti", "N", "N", "N", "N", "N", "N", "N", "N", "Ti", "Ti", "Ti", "Ti", "Ti", "Ti", "Ti", "Ti", "N", "N", "N", "N", "N", "N", "N", "N"], "positions_angstrom": [[-8.173, 1.287, 5.686], [-15.772, -2.986, 5.686], [-1.662, 2.989, 5.686], [-9.262, -1.284, 5.686], [-1.749, 0.703, 5.5], [-10.468, 0.703, 5.5], [-6.967, -0.702, 5.501], [-15.686, -0.702, 5.501], [-5.532, 0.845, 6.635], [-13.131, -3.428, 6.635], [-4.306, 3.43, 6.636], [-11.905, -0.843, 6.636], [-3.267, 1.396, 6.113], [-11.986, 1.396, 6.113], [-5.445, -1.394, 6.105], [-14.164, -1.394, 6.105], [-7.615, -0.868, 7.755], [-16.333, -0.868, 7.755], [-1.105, 0.868, 7.755], [-9.824, 0.868, 7.755], [-2.363, 2.806, 7.761], [-9.963, -1.468, 7.761], [-7.475, 1.467, 7.761], [-15.075, -2.806, 7.761], [-4.945, -1.295, 8.805], [-13.664, -1.295, 8.805], [-3.774, 1.295, 8.805], [-11.374, -2.978, 8.805], [-2.549, -0.668, 8.805], [-11.268, -0.668, 8.805], [-6.17, 0.668, 8.805], [-13.769, -3.606, 8.805], [-8.143, 1.311, 9.938], [-15.741, -2.998, 9.962], [-1.697, 3.0, 9.962], [-9.294, -1.31, 9.934], [-1.795, 0.698, 9.986], [-10.521, 0.648, 9.951], [-6.916, -0.647, 9.952], [-15.643, -0.696, 9.987], [-5.5, 0.932, 10.992], [-13.054, -3.498, 11.013], [-4.384, 3.499, 11.012], [-11.938, -0.93, 10.99], [-3.114, 1.542, 11.019], [-11.808, 1.409, 10.984], [-6.749, 2.865, 10.984], [-14.325, -1.541, 11.02], [-7.581, -0.765, 12.076], [-16.289, -0.884, 12.15], [-1.151, 0.888, 12.148], [-9.855, 0.763, 12.074], [-2.332, 2.9, 12.341], [-9.852, -1.56, 12.28], [-7.599, 1.553, 12.307], [-15.108, -2.896, 12.34], [-6.19, 3.23, 13.227], [-13.538, -1.523, 13.188], [-3.897, 1.523, 13.19], [-11.243, -3.235, 13.23], [-3.758, 3.798, 13.157], [-11.18, -0.914, 13.151], [-6.252, 0.91, 13.149], [-13.682, -3.796, 13.16], [-18.146, -1.342, 14.836], [-16.718, 1.328, 14.812], [-22.23, -2.702, 15.346], [-20.63, 0.01, 15.334], [-26.291, -3.434, 15.242], [-24.899, -0.845, 15.241], [-30.56, -4.289, 15.335], [-28.964, -1.574, 15.347], [-16.221, -0.72, 15.356], [-31.076, -2.055, 15.303], [-20.115, -2.223, 15.304], [-18.648, 0.714, 15.355], [-24.312, -3.037, 15.389], [-22.707, -0.615, 15.321], [-28.485, -3.661, 15.322], [-26.879, -1.24, 15.388], [-18.682, 0.795, 17.34], [-16.188, -0.8, 17.341], [-22.769, -0.399, 17.34], [-20.139, -1.997, 17.34], [-26.901, -1.302, 17.404], [-24.29, -2.973, 17.404], [-31.055, -2.281, 17.341], [-28.422, -3.877, 17.341], [-18.163, -1.394, 17.357], [-16.709, 1.388, 17.364], [-22.22, -2.516, 17.409], [-20.724, 0.162, 17.402], [-26.353, -3.427, 17.352], [-24.838, -0.849, 17.351], [-30.467, -4.44, 17.403], [-28.972, -1.761, 17.41], [-18.177, -1.336, 19.489], [-16.696, 1.334, 19.489], [-22.256, -2.405, 19.489], [-20.776, 0.266, 19.489], [-26.336, -3.473, 19.489], [-24.856, -0.802, 19.489], [-30.416, -4.542, 19.489], [-28.936, -1.871, 19.489], [-16.137, -0.802, 19.489], [-30.975, -2.405, 19.489], [-20.217, -1.871, 19.489], [-18.736, 0.8, 19.489], [-24.296, -2.939, 19.489], [-22.816, -0.268, 19.489], [-28.376, -4.007, 19.489], [-26.896, -1.336, 19.489], [-18.736, 0.8, 21.602], [-16.137, -0.802, 21.602], [-22.816, -0.268, 21.602], [-20.217, -1.871, 21.602], [-26.896, -1.336, 21.602], [-24.296, -2.939, 21.602], [-30.975, -2.405, 21.602], [-28.376, -4.007, 21.602], [-18.177, -1.336, 21.602], [-16.696, 1.334, 21.602], [-22.256, -2.405, 21.602], [-20.776, 0.266, 21.602], [-26.336, -3.473, 21.602], [-24.856, -0.802, 21.602], [-30.416, -4.542, 21.602], [-28.936, -1.871, 21.602]]}, "run_times": ["search of a film's placings with PET-MAD (128 atoms): 82 s on 16 vCPUs (AMD EPYC).", "r²SCAN+rVV10 relaxation of a slab, 5 runs (64 to 128 atoms): 49 to 490 s each on 16 vCPUs (AMD EPYC, Intel Xeon)."]}